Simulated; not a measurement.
{"formula": "V3AuN", "space_group": "Pm-3m", "property": "orbital make-up of the electronic states", "method": {"name": "r²SCAN, with Löwdin's projections of the states", "program": "our DFT code", "known_error": "In our tests on 61 crystals, our DFT code and VASP agreed within 0.05 eV on a centre and 1 point on a share nine times in ten, but another choice of orbitals often changes a share by 10 to 60% of itself, and typically moves a centre by 0.1 eV, or by 0.3 for an early metal's d and 0.7 for a metal's p."}, "notes": ["Our DFT code projects the states on free atoms' orbitals, made orthogonal by Löwdin's method, and our own script averages over energy, so counts and shares are approximate.", "A shell's centre is the mean energy of the middle 80% of its filled states, over all its element's atoms, and its marks are the means around their 10% and 90% points. Its count includes its share of the bonds, so a formally empty shell has one too.", "What a shell has below the lowest energy that is counted, as in the 2s bands of N, O and F, is left out, so its count can be short.", "Energies are from the Fermi level, and states are counted down to −12 eV. A shell may have gaps between its marks, so its centre is a mean and needn't be a level. Weight in a distant band can pull a mark far out, and the centre too.", "Densities of states are of both spins, and are converged to about 5%, except beside narrow peaks and in dips. Those at the Fermi level are averaged over about 0.1 eV, so beside a steep edge they take in its tail.", "The rest of the states lies in shells that aren't named, such as most elements' outer s, or in no orbital, as between the atoms. Most metals' empty p shells aren't projected on, so their neighbours' counts and shares take in part of that weight.", "These states are calculated without spin–orbit coupling, which would split Au 5d.", "The remaining notes are on the crystal's structure and ground state.", "r²SCAN can give a metal moments that are too large, or that the real one lacks, and can choose the wrong order."], "caution": "The crystal's structure or ground state is in some doubt; see the notes after the results.", "structure": {"cell": {"a": 3.994}, "sites": [["V", "3c", 0, 0.5, 0.5], ["Au", "1a", 0, 0, 0], ["N", "1b", 0.5, 0.5, 0.5]], "relaxed_in": "r²SCAN", "starting_structure": "a calculated one from the Alexandria database"}, "values": {"filled_shells": {"V 3d": {"electrons_per_atom": 3.8, "centre_eV": -2.17, "lower_mark_eV": -6.1, "upper_mark_eV": -0.5}, "Au 5d": {"electrons_per_atom": 9.5, "centre_eV": -5.48, "lower_mark_eV": -6.2, "upper_mark_eV": -4.2}, "N 2p": {"electrons_per_atom": 4.2, "centre_eV": -6.0, "lower_mark_eV": -7.5, "upper_mark_eV": -4.2}}, "states_at_the_fermi_level_per_eV_per_atom": 0.72, "mean_states_per_eV_per_atom_in_ranges_from_the_fermi_level": {"−1.5 to 0 eV": 0.77, "−0.3 to 0 eV": 0.55, "0 to 0.3 eV": 0.8, "0 to 1.5 eV": 0.92}, "shares_at_the_fermi_level_percent": {"V 3d": 85, "N 2p": 4, "Au 5d": 4, "the rest": 6}, "states_at_the_fermi_level_per_eV_per_atom_of_its_element": {"V 3d": 1.03, "Au 5d": 0.15, "N 2p": 0.16}}, "ground_state": {"method": "r²SCAN", "program": "our DFT code", "energy_above_hull_meV_per_atom": 0, "magnetic_order": "antiferromagnetic"}, "notes_on_the_results": {"notes": ["Within 1.5 eV of the Fermi level the density of states, per eV and atom and averaged over about 0.1 eV, is highest (1.37) at the upper end of that range. Within 1.5 eV of the Fermi level it is lowest (0.46) at −0.30 eV.", "The remaining notes are on the crystal's structure and ground state.", "In its magnetic order, a distortion strains the crystal by up to 1.4%, which is averaged out in the structure that is given."]}, "run_times": {"this_property": ["Our DFT code, r²SCAN single point with density of states (10 atoms, 8×8×8 k-mesh, 14×14×14 k-mesh for the density of states, spin-polarised): 42 s on 16 vCPUs (AMD EPYC)."]}}